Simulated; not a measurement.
{"formula": "La9Ru4In5", "space_group": "I4/mmm", "property": "Raman spectrum", "method": {"name": "harmonic modes at Γ, from force constants by perturbation theory in r²SCAN", "program": "The DFT code, with our own scripts for the modes and their symmetries", "known_error": "In our tests on 8 metals, half of 23 measured Raman lines were met within 2.1%, but three were 13 to 15% off."}, "notes": ["The lines' areas aren't calculated.", "The k-points can move a metal's low modes far: in our tests a denser mesh raised one by half in one metal, and made a large imaginary one real in another."], "caution": "Some of these results are doubtful; see the notes after them.", "structure": {"cell": {"a": 10.884, "c": 8.368}, "sites": [["La", "2a", 0, 0, 0], ["La", "16n", 0, 0.2788, 0.3011], ["Ru", "8i", 0.3484, 0, 0], ["In", "2b", 0, 0, 0.5], ["In", "8h", 0.2196, 0.2196, 0]], "relaxed_in": "r²SCAN", "starting_structure": "a calculated one from the Open Quantum Materials Database"}, "values": {"lines_allowed_by_symmetry": 16, "strongest_line_cm-1": null, "strongest_line_percent_of_area": null, "strongest_line_efficiency_1e-9_per_cm_per_sr": null, "total_efficiency_1e-9_per_cm_per_sr": null, "lines": [{"frequency_cm-1": 44, "symmetry": "B1g", "kinetic_energy_and_motion": "La 72%, Ru 22%"}, {"frequency_cm-1": 54, "symmetry": "Eg", "kinetic_energy_and_motion": "In 64%, La 35%"}, {"frequency_cm-1": 70, "symmetry": "Eg", "kinetic_energy_and_motion": "La 57%, Ru 43%"}, {"frequency_cm-1": 71, "symmetry": "Eg", "kinetic_energy_and_motion": "La 73%, Ru 18%"}, {"frequency_cm-1": 83, "symmetry": "A1g", "kinetic_energy_and_motion": "Ru 61%, In 39%"}, {"frequency_cm-1": 84, "symmetry": "B2g", "kinetic_energy_and_motion": "In 80%"}, {"frequency_cm-1": 87, "symmetry": "Eg", "kinetic_energy_and_motion": "La 59%, Ru 33%"}, {"frequency_cm-1": 98, "symmetry": "A1g", "kinetic_energy_and_motion": "In 42%, La 34%, Ru 24%"}, {"frequency_cm-1": 99, "symmetry": "B1g", "kinetic_energy_and_motion": "Ru 49%, La 30%, In 21%"}, {"frequency_cm-1": 111, "symmetry": "Eg", "kinetic_energy_and_motion": "La 75%, In 20%"}, {"frequency_cm-1": 114, "symmetry": "A1g", "kinetic_energy_and_motion": "La 80%"}, {"frequency_cm-1": 116, "symmetry": "B2g", "kinetic_energy_and_motion": "La 67%, Ru 32%"}, {"frequency_cm-1": 127, "symmetry": "B1g", "kinetic_energy_and_motion": "La 72%"}, {"frequency_cm-1": 128, "symmetry": "B2g", "kinetic_energy_and_motion": "Ru 59%, La 22%, In 19%"}, {"frequency_cm-1": 149, "symmetry": "A1g", "kinetic_energy_and_motion": "La 86%"}, {"frequency_cm-1": 180, "symmetry": "B1g", "kinetic_energy_and_motion": "In 57%, La 27%, Ru 16%"}], "optical_modes_by_where_symmetry_allows_them": {"Raman": "4A1g + 4B1g + 3B2g + 5Eg", "infrared": "5A2u + 8Eu", "neither Raman nor infrared": "A1u + 3A2g + 2B1u + 3B2u"}}, "ground_state": {"method": "r²SCAN", "program": "dft", "energy_above_hull_meV_per_atom": 0, "magnetic_order": "none"}, "notes_on_the_results": {"notes": ["In r²SCAN the crystal has no gap, so any laser would be in resonance.", "The lowest frequency is too near zero to tell whether the crystal would distort, since for such a vibration a real one under 20 cm⁻¹ can't be told from an imaginary one.", "An imaginary mode, A2u at 19i cm⁻¹, isn't Raman-active, and so isn't among the lines.", "Its harmonic spectrum, by frozen waves, has a mode of 18i cm⁻¹ at Γ, so the crystal may distort at 0 K, and all of this is for the undistorted structure."]}, "run_times": {"this_property": ["r²SCAN DFPT Γ-point phonons with their ground state (18 atoms, 192 k-points): 23 min on 16 vCPUs (AMD EPYC)."]}}